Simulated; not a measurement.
{"formula": "ZrTi2Pt9", "space_group": "P4/mmm", "property": "orbital make-up of the electronic states", "method": {"name": "r²SCAN, with Löwdin's projections of the states", "program": "our DFT code", "known_error": "In our tests on 61 crystals, our DFT code and VASP agreed within 0.05 eV on a centre and 1 point on a share nine times in ten, but another choice of orbitals often changes a share by 10 to 60% of itself, and typically moves a centre by 0.1 eV, or by 0.3 for an early metal's d and 0.7 for a metal's p."}, "notes": ["Our DFT code projects the states on free atoms' orbitals, made orthogonal by Löwdin's method, and our own script averages over energy, so counts and shares are approximate.", "A shell's centre is the mean energy of the middle 80% of its filled states, over all its element's atoms, and its marks are the means around their 10% and 90% points. Its count includes its share of the bonds, so a formally empty shell has one too.", "Energies are from the Fermi level, and states are counted down to −12 eV, or −17 for Zr 4d and Ti 3d. A shell may have gaps between its marks, so its centre is a mean and needn't be a level. Weight in a distant band can pull a mark far out, and the centre too.", "Densities of states are of both spins, and are converged to about 5%, except beside narrow peaks and in dips. Those at the Fermi level are averaged over about 0.1 eV, so beside a steep edge they take in its tail.", "The rest of the states lies in shells that aren't named, such as most elements' outer s, or in no orbital, as between the atoms. Most metals' empty p shells aren't projected on, so their neighbours' counts and shares take in part of that weight.", "These states are calculated without spin–orbit coupling, which would split Pt 5d."], "structure": {"cell": {"a": 3.956, "c": 11.864}, "sites": [["Zr", "1a", 0, 0, 0], ["Ti", "2g", 0, 0, 0.3361], ["Pt", "1c", 0.5, 0.5, 0], ["Pt", "2e", 0, 0.5, 0.5], ["Pt", "2h", 0.5, 0.5, 0.3363], ["Pt", "4i", 0, 0.5, 0.1728]], "relaxed_in": "r²SCAN", "starting_structure": "a calculated one from the Alexandria database"}, "values": {"filled_shells": {"Zr 4d": {"electrons_per_atom": 2.9, "centre_eV": -4.36, "lower_mark_eV": -6.9, "upper_mark_eV": -1.6}, "Ti 3d": {"electrons_per_atom": 2.7, "centre_eV": -3.57, "lower_mark_eV": -6.5, "upper_mark_eV": -1.3}, "Pt 5d": {"electrons_per_atom": 9.0, "centre_eV": -4.19, "lower_mark_eV": -6.5, "upper_mark_eV": -1.7}}, "states_at_the_fermi_level_per_eV_per_atom": 0.17, "mean_states_per_eV_per_atom_in_ranges_from_the_fermi_level": {"−1.5 to 0 eV": 0.43, "−0.3 to 0 eV": 0.15, "0 to 0.3 eV": 0.53, "0 to 1.5 eV": 1.28}, "shares_at_the_fermi_level_percent": {"Ti 3d": 55, "Pt 5d": 26, "Zr 4d": 7, "the rest": 12}, "states_at_the_fermi_level_per_eV_per_atom_of_its_element": {"Zr 4d": 0.13, "Ti 3d": 0.55, "Pt 5d": 0.058}}, "ground_state": {"method": "r²SCAN", "program": "our DFT code", "energy_above_hull_meV_per_atom": 12, "magnetic_order": "none"}, "notes_on_the_results": {"notes": ["Within 1.5 eV of the Fermi level the density of states, per eV and atom and averaged over about 0.1 eV, is highest (1.89) at +0.45 eV. It stays above half of that from +0.23 to +1.38 eV. Within 1.5 eV of the Fermi level it is lowest (0.12) at −0.10 eV."]}, "run_times": {"this_property": ["Our DFT code, r²SCAN single point with density of states (12 atoms, 243 k-points, 1,734-point k-mesh for the density of states): 17 s on 16 vCPUs (AMD EPYC)."]}}